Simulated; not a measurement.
{"formula": "InS", "space_group": "Pnnm", "property": "lattice thermal conductivity", "of": {"temperature_K": 300}, "method": {"name": "the phonons' Boltzmann equation with three-phonon, four-phonon and isotope scattering, and wave-like tunnelling between branches, on forces from r²SCAN", "program": "The DFT code, phono3py 4.13 and FourPhonon 1.3, with our own scripts for the force constants", "known_error": "In our test of r²SCAN near 300 K on 44 crystals that are bonded in three dimensions, it lay typically 13% above single crystals' measured values and 50% above polycrystals', and one in ten was off by a factor of 2."}, "notes": ["The conductivity is a mean over directions, for the perfect lattice as it is at 0 K, whether or not that survives to this temperature.", "The force constants were fitted to the forces in 140 randomly displaced supercells, with Born charges found by perturbation theory with r²SCAN.", "The strongest bonds set the cubic forces' share, which says little of a loosely held atom.", "The carriers' medians are weighted by the heat that each mode carries, and that of the free path needn't be the product of the other two. These medians follow whichever modes still carry the heat, so more scattering can raise them.", "The carriers' speed along a direction is only its part that way, and the figures that name no direction are of the mean.", "Branches are counted from the lowest at each wavevector.", "The phonons' mesh has 1,547 wavevectors, and a listed mode's share of the heat is that of all its equivalent wavevectors together. The modes nearest Γ also stand for the longer waves that the mesh misses, so their shares, and those of the lowest frequencies, depend on the mesh.", "Tunnelling between branches is in the conductivity, and is left out of the shares of the heat and of the medians. Tunnelling isn't calculated again for any figure in grains, with one isotope or without four-phonon scattering.", "The grains' walls are taken to scatter every phonon.", "Wavevectors q are in the reciprocal axes of the conventional cell.", "The remaining notes are on the crystal's structure and ground state.", "The gap in r²SCAN is typically 20 to 30% too narrow, by our tests."], "caution": "The crystal's structure or ground state is in some doubt; see the notes after the results.", "values": {"conductivity_W_per_m_K": 6.4, "conductivity_by_axis_W_per_m_K": {"a": 3.2, "b": 6.6, "c": 9.4}, "isotopically_pure_conductivity_W_per_m_K": 6.4, "conductivity_in_100_nm_grains_W_per_m_K": 3.3, "lattice_thermal_diffusivity_mm2_per_s": 4.1, "isochoric_heat_capacity_MJ_per_m3_K": 1.55, "heat_carriers": {"median_free_path_nm": 97, "median_speed_km_per_s": 1.9, "median_lifetime_ps": 46, "percent_of_heat_capacity_that_carries_half_the_heat": 0.9}, "heat_carriers_along_the_best_direction": {"median_speed_km_per_s": 1.6, "median_lifetime_ps": 38, "percent_of_heat_capacity_that_carries_half_the_heat": 0.74}, "heat_carriers_along_the_worst_direction": {"median_speed_km_per_s": 1.3, "median_lifetime_ps": 42, "percent_of_heat_capacity_that_carries_half_the_heat": 0.39}, "frequency_below_which_heat_is_carried_cm-1": {"50%": 31, "90%": 84}, "percent_of_heat_by_frequency_cm-1": {"0 to 20": 21, "20 to 40": 41, "40 to 60": 16, "60 to 80": 10, "80 to 100": 6, "100 to 120": 2, "over 120": 4}, "percent_of_heat_by_branch": {"1": 28, "2": 25, "3": 22, "4": 5, "5": 5, "6": 2, "7 to 24": 14}, "modes_that_carry_the_most_heat": [{"branch": 3, "at": "q = (0, 0, 1/17)", "equivalent_wavevectors": 2, "frequency_cm-1": 19, "speed_km_per_s": 3.8, "lifetime_ps": 240, "percent_of_heat": 2.9}, {"branch": 3, "at": "q = (0, 1/7, 1/17)", "equivalent_wavevectors": 4, "frequency_cm-1": 25, "speed_km_per_s": 3.7, "lifetime_ps": 120, "percent_of_heat": 2.2}, {"branch": 2, "at": "q = (0, 1/7, 1/17)", "equivalent_wavevectors": 4, "frequency_cm-1": 19, "speed_km_per_s": 2.8, "lifetime_ps": 200, "percent_of_heat": 2.1}, {"branch": 3, "at": "q = (0, 1/7, 0)", "equivalent_wavevectors": 2, "frequency_cm-1": 21, "speed_km_per_s": 4.5, "lifetime_ps": 140, "percent_of_heat": 2.1}, {"branch": 1, "at": "q = (1/13, 1/7, 1/17)", "equivalent_wavevectors": 8, "frequency_cm-1": 13, "speed_km_per_s": 2.1, "lifetime_ps": 180, "percent_of_heat": 2.0}, {"branch": 3, "at": "q = (1/13, 1/7, 1/17)", "equivalent_wavevectors": 8, "frequency_cm-1": 31, "speed_km_per_s": 3.5, "lifetime_ps": 64, "percent_of_heat": 1.9}, {"branch": 2, "at": "q = (1/13, 1/7, 1/17)", "equivalent_wavevectors": 8, "frequency_cm-1": 22, "speed_km_per_s": 2.6, "lifetime_ps": 110, "percent_of_heat": 1.9}, {"branch": 3, "at": "q = (1/13, 1/7, 0)", "equivalent_wavevectors": 4, "frequency_cm-1": 27, "speed_km_per_s": 4.0, "lifetime_ps": 71, "percent_of_heat": 1.6}], "heat_capacity_weighted_anharmonic_linewidth_percent_of_frequency": 1.7, "cubic_forces_at_classical_thermal_displacements_percent_of_harmonic": 19, "four_phonon_percent_of_heat_carrying_phonons_scattering": 6, "tunnelling_percent_of_conductivity": 1}, "structure": {"cell": {"a": 4.706, "b": 10.657, "c": 3.964}, "sites": [["In", "4g", 0.124, 0.1194, 0], ["S", "4g", 0.0419, 0.6552, 0]], "relaxed_in": "r²SCAN", "starting_structure": "a measured one from the Crystallography Open Database"}, "ground_state": {"method": "r²SCAN", "program": "dft", "energy_above_hull_meV_per_atom": 0, "magnetic_order": "none"}, "notes_on_the_results": {"notes": ["The conductivity would be 7% higher without four-phonon scattering, and 4% lower in the relaxation-time approximation.", "Our own correction for the longest sound waves, which phono3py's mesh samples poorly, gives 11% of the conductivity.", "A separate calculation of its harmonic spectrum, by frozen waves, found no imaginary mode at its own wavevectors.", "The remaining notes are on the crystal's structure and ground state.", "Its volume ends 7% larger than in the measured structure from which it began, which is beyond the usual error."]}, "run_times": {"this_property": ["Drawing of randomly displaced supercells: 1 s on 4 vCPUs (Intel Xeon).", "r²SCAN single point, 76 runs: from 7 s (40 atoms, 2×2×2 k-mesh) to 28 s (40 atoms, 10 k-points) on 16 vCPUs, summing to 14 min.", "r²SCAN single point, 68 runs: from 21 s (24 atoms, 12 k-points) to 69 s (32 atoms, 9 k-points) on 4 vCPUs, summing to 46 min.", "r²SCAN DFPT permittivity and Born charges with their ground state (8 atoms, 80 k-points, 320-point k-mesh for the field's response in a reduced basis): 86 s on 16 vCPUs (Intel Xeon).", "phono3py and FourPhonon, phonon Boltzmann transport with three-phonon scattering and randomly sampled four-phonon processes, after a fit of force constants to given forces (8 atoms, 1,547 three-phonon q-points): 5.0 min on 16 vCPUs (AMD EPYC).", "Together these used 8.5 vCPU-hours."]}}